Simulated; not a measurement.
{"formula": "GaSb", "space_group": "F-43m", "property": "the elastic constants, and the bulk, shear and Young's moduli", "method": {"name": "small strains, starting from the crystal as relaxed in optB86b-vdW", "program": "VASP 6.6.1", "run_in": "optB86b-vdW", "as_run": ["VASP strained the relaxed crystal, in optB86b-vdW."], "in_general": "The cell is strained slightly along each independent direction, its atoms are relaxed, and the elastic constants are read from the stresses, in the ground state's own method and magnetic order. The moduli are Hill's means for a dense polycrystal at 0 K. They say how a perfect crystal gives at first, and nothing of when it yields or breaks. Our DFT code, VASP or ABINIT gives the forces and stresses, and our own scripts fit the constants to them. Outside our DFT code they also relax the atoms, and they correct VASP's stress for its cutoff."}, "notes": ["VASP strained the relaxed crystal, in optB86b-vdW."], "structure": {"cell": {"a": 6.164}, "sites": [["Ga", "4a", 0, 0, 0], ["Sb", "4c", 0.25, 0.25, 0.25]], "relaxed_in": "optB86b-vdW", "starting_structure": "a calculated one from the Materials Project"}, "values": {"bulk_modulus_in_GPa": 48, "shear_modulus_in_GPa": 29, "Young's_modulus_in_GPa": 73}, "notes_on_the_results": {"notes": ["Elastic constants in GPa (atoms relaxed under strains of about 2%): C₁₁ = 74.8, C₁₂ = 34.1, C₄₄ = 37.3.", "A polycrystal, by Hill's mean: bulk modulus 47.7 GPa, shear modulus 29.3 GPa, Young's modulus 72.9 GPa, Poisson's ratio 0.24."]}, "run_times": {"this_calculation": ["The learned potential PET-OMat, finite-difference Hessian to precondition DFT's relaxation, 2 runs (2 atoms): 10 s each on 4 vCPUs (AMD EPYC).", "VASP, optB86b-vdW relaxation in a fixed cell for the elastic constants, 2 runs (2 atoms, 19×19×19 k-mesh, 3 steps): 5.3 to 5.5 min each on 16 vCPUs.", "Together these used 2.9 vCPU-hours."]}}